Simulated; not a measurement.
{"material": "amorphous Al₀.₉Hf₀.₁O₁.₅₅ on monolayer WS₂", "family": "amorphous insulators on monolayer channels", "design": {"channel": "WS2", "host": "Al", "guest": "Hf", "share": 0.1, "nitrogen": 0}, "what": "one cell of amorphous Al₀.₉Hf₀.₁O₁.₅₅", "formula": "Al42Hf5O73", "method": "Quenched from the melt with the learned potential PET-MAD, which also gave the vibrations, and relaxed with its cell in r²SCAN (our DFT code). The gap with vibrations is from one snapshot, so its difference from the gap at rest is noisy. A gap is at Γ. It passes over one filled level for every 20 anions, and up to as many empty ones that are spread over fewer than ten atoms. Our DFT code is version 0.2.0, and VASP is version 6.6.1, in our patched build r10. PET-MAD gives forces in two ways, as the gradient of its energy and by a quicker direct prediction, which needn't agree with it. This cell was quenched with the gradient, and the glasses in the method's own check against measurements with the direct forces. The optical permittivity is from r²SCAN in VASP.", "check_against_measurements": {"summary": "This method failed its check, against 20 barriers for holes by photoemission on MoS₂ and WS₂ of one or more layers. A change of insulator was 1.31 eV off (root mean square), where 0.5 was allowed and predicting no change gives 1.28. The values were 1.0 eV off, and the worst, one each of TiO₂ and ZnO, 2.5 eV. Three changes of channel on silica were 0.95 eV off, against 0.57. Six conduction edges by internal photoemission were from 0.4 eV too low to 1.4 eV too high. These figures are from before hydrogen was tethered to the anions in the melt. The channel's gap, which the barrier for electrons subtracts, is unchecked, as are the density, the permittivity and the bonds.", "properties": {}}, "caveats": ["By our own rule, a cell is partly crystallised if its cations' strongest Bragg peak is over half a perfect crystal's. Glassy ones have 0.15 to 0.4 of it, and some lie between.", "The hybrid's gaps of these glasses can miss those of real films by about 2 eV either way. Silica's is 9.9 eV against a measured 8.9 (Afanas'ev and Stesmans, 2000)."], "quench_ps": 13.8, "partly_crystallised": false, "density_g_cm3": 3.965, "optical_permittivity_zz": 2.941, "gap_ev": {"r2scan": 4.615, "hse06": 5.693, "dielectric_dependent_pbe0": 7.347, "dielectric_dependent_pbe0_with_vibrations": 6.929}, "cations": {"Al": {"anions_around": 4.667, "median_bond_angstrom": 1.818}, "Hf": {"anions_around": 6.2, "median_bond_angstrom": 2.107}}, "largest_force_left_ev_angstrom": 0.023, "structure_from_learned_potential": {"lattice_angstrom": [[11.058, 0.0, 0.0], [0.0, 11.058, 0.0], [0.0, 0.0, 11.058]], "sites_fractional": [["O", 0.6191, 0.8902, 0.0775], ["Al", 0.1024, 0.3148, 0.9248], ["Al", 0.6332, 0.975, 0.2164], ["Al", 0.3642, 0.014, 0.7875], ["Hf", 0.6183, 0.7698, 0.7472], ["O", 0.3747, 0.2842, 0.9387], ["O", 0.476, 0.4818, 0.349], ["O", 0.5968, 0.3538, 0.9542], ["O", 0.8051, 0.3289, 0.6483], ["Al", 0.8692, 0.1096, 0.3148], ["O", 0.3826, 0.8394, 0.0051], ["Al", 0.3566, 0.4365, 0.9867], ["O", 0.3473, 0.0519, 0.948], ["O", 0.4065, 0.4983, 0.5938], ["Al", 0.851, 0.154, 0.0867], ["Al", 0.4787, 0.9769, 0.0309], ["O", 0.1928, 0.334, 0.2715], ["Al", 0.8605, 0.6329, 0.9009], ["O", 0.1195, 0.3948, 0.6896], ["Al", 0.4299, 0.5765, 0.7325], ["O", 0.0027, 0.5782, 0.8281], ["O", 0.3714, 0.4478, 0.1444], ["O", 0.6074, 0.8498, 0.5781], ["O", 0.2568, 0.585, 0.7307], ["O", 0.9431, 0.5464, 0.5865], ["O", 0.9548, 0.1981, 0.2135], ["Al", 0.2461, 0.4697, 0.6078], ["O", 0.9779, 0.6519, 0.3831], ["Al", 0.1124, 0.9011, 0.6997], ["O", 0.3671, 0.198, 0.178], ["O", 0.2189, 0.6943, 0.9467], ["O", 0.7161, 0.697, 0.2147], ["Al", 0.8981, 0.6959, 0.6062], ["O", 0.3524, 0.716, 0.4171], ["O", 0.2046, 0.4427, 0.9314], ["O", 0.5676, 0.1252, 0.5516], ["O", 0.2301, 0.0008, 0.3015], ["O", 0.1171, 0.8966, 0.0417], ["Al", 0.5473, 0.5214, 0.5197], ["Al", 0.1144, 0.0139, 0.4232], ["O", 0.942, 0.7841, 0.2146], ["O", 0.6467, 0.9203, 0.3667], ["Al", 0.4202, 0.2144, 0.5671], ["Al", 0.9629, 0.8541, 0.0784], ["Al", 0.8992, 0.2652, 0.5351], ["O", 0.1294, 0.1834, 0.8269], ["Al", 0.8677, 0.2195, 0.7755], ["Al", 0.1597, 0.5754, 0.8566], ["Al", 0.1735, 0.3217, 0.4249], ["O", 0.9619, 0.1716, 0.6493], ["O", 0.6337, 0.6885, 0.9357], ["O", 0.011, 0.9615, 0.8106], ["O", 0.7424, 0.4746, 0.3051], ["Al", 0.9761, 0.4586, 0.7174], ["O", 0.7691, 0.4983, 0.8866], ["O", 0.987, 0.4593, 0.2749], ["Al", 0.9724, 0.8163, 0.3748], ["Al", 0.6115, 0.5756, 0.2704], ["O", 0.2774, 0.3082, 0.5621], ["O", 0.9051, 0.7821, 0.9468], ["O", 0.3342, 0.1186, 0.6746], ["O", 0.4402, 0.7316, 0.7713], ["Al", 0.6514, 0.2572, 0.6332], ["Al", 0.3082, 0.1798, 0.0371], ["O", 0.5863, 0.2982, 0.2428], ["Al", 0.3712, 0.0828, 0.302], ["Al", 0.5477, 0.9763, 0.4926], ["O", 0.4529, 0.5205, 0.8862], ["O", 0.7897, 0.3063, 0.075], ["O", 0.5725, 0.1056, 0.9475], ["O", 0.4041, 0.2192, 0.3959], ["Hf", 0.8778, 0.5991, 0.2302], ["O", 0.0168, 0.3685, 0.0496], ["Al", 0.6818, 0.7832, 0.4483], ["O", 0.1366, 0.0062, 0.5911], ["Al", 0.6145, 0.5209, 0.9373], ["Al", 0.8922, 0.8507, 0.8], ["O", 0.6239, 0.5145, 0.1042], ["Hf", 0.35, 0.6081, 0.2826], ["Hf", 0.0588, 0.0574, 0.9559], ["O", 0.6197, 0.6386, 0.4287], ["O", 0.0115, 0.3526, 0.4737], ["Al", 0.6869, 0.3362, 0.3664], ["O", 0.0031, 0.7908, 0.6772], ["Al", 0.6113, 0.7301, 0.0926], ["Al", 0.5169, 0.2486, 0.8734], ["O", 0.5132, 0.9515, 0.7839], ["Al", 0.2384, 0.8012, 0.0718], ["O", 0.7996, 0.2204, 0.4147], ["Al", 0.0505, 0.3302, 0.2005], ["O", 0.7506, 0.0834, 0.2057], ["O", 0.2477, 0.7522, 0.2173], ["O", 0.1851, 0.4966, 0.4579], ["O", 0.9541, 0.9909, 0.3769], ["Al", 0.8761, 0.4145, 0.9871], ["O", 0.8978, 0.1537, 0.9253], ["O", 0.9463, 0.3532, 0.8399], ["Al", 0.2775, 0.8492, 0.3648], ["O", 0.9239, 0.0053, 0.0743], ["O", 0.5111, 0.2779, 0.7138], ["O", 0.7446, 0.9139, 0.8022], ["O", 0.8934, 0.5688, 0.0533], ["Al", 0.4165, 0.3292, 0.2629], ["O", 0.1238, 0.8461, 0.4242], ["O", 0.6169, 0.3687, 0.5086], ["Al", 0.0226, 0.5097, 0.4361], ["O", 0.589, 0.5988, 0.6718], ["O", 0.1306, 0.1697, 0.4527], ["Al", 0.6439, 0.356, 0.1066], ["O", 0.2541, 0.8932, 0.7794], ["O", 0.4056, 0.9645, 0.4253], ["O", 0.8076, 0.707, 0.745], ["Al", 0.3285, 0.7789, 0.8643], ["O", 0.492, 0.6778, 0.196], ["Hf", 0.1528, 0.1857, 0.6444], ["Al", 0.6473, 0.0345, 0.8232], ["O", 0.1524, 0.1942, 0.0425], ["O", 0.4783, 0.0106, 0.1934], ["O", 0.8371, 0.7863, 0.4863], ["O", 0.7159, 0.1597, 0.755]]}, "structure_after_r2scan": {"lattice_angstrom": [[11.06, -0.239, -0.062], [-0.239, 11.263, -0.099], [-0.062, -0.099, 10.743]], "sites_fractional": [["O", 0.6112, 0.8888, 0.0727], ["Al", 0.1035, 0.3152, 0.9311], ["Al", 0.6286, 0.9879, 0.2051], ["Al", 0.366, 0.9986, 0.7768], ["Hf", 0.6257, 0.7767, 0.7251], ["O", 0.3757, 0.2836, 0.9376], ["O", 0.4627, 0.474, 0.3486], ["O", 0.604, 0.3418, 0.9551], ["O", 0.8151, 0.33, 0.6566], ["Al", 0.8713, 0.1112, 0.3175], ["O", 0.3737, 0.8381, 0.9877], ["Al", 0.3548, 0.4353, 0.982], ["O", 0.3381, 0.0497, 0.939], ["O", 0.4077, 0.4914, 0.6046], ["Al", 0.8614, 0.1569, 0.0869], ["Al", 0.4689, 0.9704, 0.0211], ["O", 0.1996, 0.3411, 0.2853], ["Al", 0.8393, 0.6382, 0.9148], ["O", 0.1068, 0.4677, 0.7017], ["Al", 0.4483, 0.5776, 0.7408], ["O", 0.9818, 0.5815, 0.8466], ["O", 0.3517, 0.4547, 0.1427], ["O", 0.6035, 0.8439, 0.557], ["O", 0.2784, 0.6104, 0.7422], ["O", 0.9142, 0.5395, 0.5855], ["O", 0.9593, 0.2075, 0.2222], ["Al", 0.2462, 0.4846, 0.6181], ["O", 0.9791, 0.6603, 0.4127], ["Al", 0.1158, 0.8882, 0.6866], ["O", 0.3656, 0.2063, 0.1796], ["O", 0.2031, 0.6882, 0.9413], ["O", 0.7127, 0.7021, 0.2366], ["Al", 0.8916, 0.6915, 0.5823], ["O", 0.3517, 0.7302, 0.4182], ["O", 0.2082, 0.4402, 0.9173], ["O", 0.5714, 0.1247, 0.5436], ["O", 0.2311, 0.0087, 0.2915], ["O", 0.1184, 0.8969, 0.0414], ["Al", 0.5464, 0.5138, 0.5222], ["Al", 0.1151, 0.0173, 0.4097], ["O", 0.9436, 0.7783, 0.2176], ["O", 0.6418, 0.9239, 0.3515], ["Al", 0.4253, 0.2073, 0.5724], ["Al", 0.9648, 0.8567, 0.083], ["Al", 0.9066, 0.2657, 0.5404], ["O", 0.1304, 0.1905, 0.8265], ["Al", 0.8727, 0.2171, 0.7803], ["Al", 0.1446, 0.5652, 0.8407], ["Al", 0.1715, 0.3238, 0.4431], ["O", 0.9624, 0.1684, 0.6506], ["O", 0.6687, 0.6706, 0.9566], ["O", 0.0221, 0.9545, 0.8031], ["O", 0.745, 0.4775, 0.3197], ["Al", 0.9438, 0.4676, 0.7274], ["O", 0.773, 0.4881, 0.8813], ["O", 0.994, 0.4715, 0.287], ["Al", 0.9692, 0.8222, 0.3779], ["Al", 0.6053, 0.5617, 0.2701], ["O", 0.2542, 0.315, 0.5901], ["O", 0.8996, 0.7874, 0.9486], ["O", 0.3348, 0.1097, 0.6711], ["O", 0.4659, 0.7291, 0.7942], ["Al", 0.6567, 0.2557, 0.6339], ["Al", 0.308, 0.1779, 0.033], ["O", 0.6037, 0.2809, 0.2491], ["Al", 0.3732, 0.0916, 0.3], ["Al", 0.5507, 0.9747, 0.4838], ["O", 0.4661, 0.5129, 0.8913], ["O", 0.8014, 0.3045, 0.0713], ["O", 0.5664, 0.0984, 0.9422], ["O", 0.3865, 0.225, 0.4085], ["Hf", 0.876, 0.5992, 0.2475], ["O", 0.0277, 0.3811, 0.0587], ["Al", 0.6751, 0.7776, 0.4122], ["O", 0.1369, 0.999, 0.5819], ["Al", 0.6236, 0.5071, 0.9469], ["Al", 0.8941, 0.8455, 0.7933], ["O", 0.6258, 0.4942, 0.1162], ["Hf", 0.349, 0.6168, 0.2852], ["Hf", 0.065, 0.0537, 0.9563], ["O", 0.6055, 0.6325, 0.4266], ["O", 0.0183, 0.3584, 0.4855], ["Al", 0.6935, 0.3336, 0.3723], ["O", 0.0019, 0.7825, 0.6628], ["Al", 0.6181, 0.7343, 0.0997], ["Al", 0.5146, 0.2405, 0.8745], ["O", 0.5166, 0.9527, 0.764], ["Al", 0.2338, 0.7977, 0.0589], ["O", 0.8032, 0.2199, 0.4208], ["Al", 0.0526, 0.3419, 0.2123], ["O", 0.7557, 0.0862, 0.1987], ["O", 0.2544, 0.7549, 0.2102], ["O", 0.1907, 0.5065, 0.4635], ["O", 0.9526, 0.9918, 0.3724], ["Al", 0.8861, 0.4211, 0.9895], ["O", 0.9067, 0.1459, 0.9251], ["O", 0.9539, 0.3499, 0.8453], ["Al", 0.279, 0.8573, 0.3563], ["O", 0.9355, 0.008, 0.0834], ["O", 0.5139, 0.2705, 0.7123], ["O", 0.7493, 0.9177, 0.7969], ["O", 0.8818, 0.5676, 0.0685], ["Al", 0.3716, 0.3422, 0.2678], ["O", 0.1247, 0.8532, 0.4108], ["O", 0.6206, 0.3681, 0.5148], ["Al", 0.0263, 0.5155, 0.4538], ["O", 0.5955, 0.5981, 0.6687], ["O", 0.1215, 0.1711, 0.4504], ["Al", 0.6531, 0.3392, 0.1112], ["O", 0.2611, 0.8734, 0.7561], ["O", 0.4059, 0.9708, 0.4173], ["O", 0.8032, 0.7131, 0.7325], ["Al", 0.3191, 0.7512, 0.8416], ["O", 0.4952, 0.6689, 0.1898], ["Hf", 0.1535, 0.1658, 0.6453], ["Al", 0.6498, 0.0325, 0.818], ["O", 0.1529, 0.1964, 0.0464], ["O", 0.4746, 0.0207, 0.1827], ["O", 0.8261, 0.7913, 0.4713], ["O", 0.7192, 0.1593, 0.7544]]}, "run_times": ["r²SCAN and HSE06 on the channel in our DFT code, 2 runs (3 to 12 atoms): 22 to 28 s each on 16 vCPUs (AMD EPYC, Intel Xeon).", "melt and quench of the film with PET-MAD, 16 runs (142 atoms): 1,057 to 2,315 s each on 4 vCPUs (AMD EPYC, Intel Xeon).", "relaxation of the sheet on the film with PET-MAD and D3, 16 runs (178 atoms): 296 to 749 s each on 4 vCPUs (AMD EPYC, Intel Xeon).", "r²SCAN+rVV10 relaxation of the stack in our DFT code, 16 runs (178 atoms): 71 to 181 s each on 16 vCPUs (AMD EPYC, Intel Xeon).", "melt, quench and vibrations of the glass with PET-MAD, on its energy's gradient, 6 runs (120 atoms): 5,559 to 5,728 s each on 4 vCPUs (AMD EPYC).", "r²SCAN relaxation of the glass in our DFT code, 6 runs (120 atoms): 136 to 316 s each on 16 vCPUs (AMD EPYC, Intel Xeon).", "levels of the glass in our DFT code, once with HSE06 and twice with dielectric-dependent PBE0, 6 runs (120 atoms): 265 to 451 s each on 16 vCPUs (AMD EPYC, Intel Xeon)."]}